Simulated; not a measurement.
{"formula": "Ca3Ag2Al4", "space_group": "C2/m", "property": "orbital make-up of the electronic states", "method": {"name": "r²SCAN, with Löwdin's projections of the states", "program": "our DFT code", "known_error": "In our tests on 61 crystals, our DFT code and VASP agreed within 0.05 eV on a centre and 1 point on a share nine times in ten, but another choice of orbitals often changes a share by 10 to 60% of itself, and typically moves a centre by 0.1 eV, or by 0.3 for an early metal's d and 0.7 for a metal's p."}, "notes": ["Our DFT code projects the states on free atoms' orbitals, made orthogonal by Löwdin's method, and our own script averages over energy, so counts and shares are approximate.", "A shell's centre is the mean energy of the middle 80% of its filled states, over all its element's atoms, and its marks are the means around their 10% and 90% points. Its count includes its share of the bonds, so a formally empty shell has one too.", "Energies are from the Fermi level, and states are counted down to −12 eV, or −17 for Al 3p. A shell may have gaps between its marks, so its centre is a mean and needn't be a level. Weight in a distant band can pull a mark far out, and the centre too.", "Densities of states are of both spins, and are converged to about 5%, except beside narrow peaks and in dips. Those at the Fermi level are averaged over about 0.1 eV, so beside a steep edge they take in its tail.", "The rest of the states lies in shells that aren't named, such as most elements' outer s, or in no orbital, as between the atoms. Most metals' empty p shells aren't projected on, so their neighbours' counts and shares take in part of that weight.", "The empty d shell of Ca is projected on for the shares, and not for the counts.", "The d shell of Ca is wide enough to take in part of the neighbours' states, so its weight at the Fermi level can be too high."], "structure": {"cell": {"a": 10.953, "b": 4.595, "c": 8.865, "beta": 113.8}, "sites": [["Ca", "2a", 0, 0, 0], ["Ca", "4i", 0.3163, 0, 0.3555], ["Ag", "4i", 0.412, 0, 0.7407], ["Al", "4i", 0.0126, 0, 0.3566], ["Al", "4i", 0.2568, 0, 0.9204]], "relaxed_in": "r²SCAN", "starting_structure": "a calculated one from the Alexandria database"}, "values": {"filled_shells": {"Ag 4d": {"electrons_per_atom": 9.8, "centre_eV": -5.09, "lower_mark_eV": -5.6, "upper_mark_eV": -4.5}, "Al 3p": {"electrons_per_atom": 2.8, "centre_eV": -1.98, "lower_mark_eV": -5.3, "upper_mark_eV": -0.3}}, "states_at_the_fermi_level_per_eV_per_atom": 0.41, "mean_states_per_eV_per_atom_in_ranges_from_the_fermi_level": {"−1.5 to 0 eV": 0.53, "−0.3 to 0 eV": 0.5, "0 to 0.3 eV": 0.34, "0 to 1.5 eV": 0.37}, "shares_at_the_fermi_level_percent": {"Al 3p": 57, "Ca 3d": 29, "Ag 4d": 3, "the rest": 11}, "states_at_the_fermi_level_per_eV_per_atom_of_its_element": {"Ca 3d": 0.36, "Ag 4d": 0.046, "Al 3p": 0.52}}, "ground_state": {"method": "r²SCAN", "program": "our DFT code", "energy_above_hull_meV_per_atom": 42, "magnetic_order": "none"}, "notes_on_the_results": {"notes": ["Within 1.5 eV of the Fermi level the density of states, per eV and atom and averaged over about 0.1 eV, is highest (0.64) at −0.65 eV. It stays above half of that from −1.98 to +0.18 eV, which reaches beyond those 1.5 eV. Within 1.5 eV of the Fermi level it is lowest (0.28) at +0.40 eV."]}, "run_times": {"this_property": ["Our DFT code, r²SCAN single point with density of states, 2 runs (9 atoms, 9×9×9 k-mesh, 17×17×17 k-mesh for the density of states): 66 to 67 s each on 16 vCPUs (AMD EPYC).", "Of these, the runs added for the analysis of the shells (methods run: r²SCAN) used 18 vCPU-minutes.", "Of these, the runs added for the analysis of the Fermi level (methods run: r²SCAN) used 18 vCPU-minutes.", "A calculation may also rest on runs that weren't added for it."]}}